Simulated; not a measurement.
{"formula": "CrPd14Sn", "space_group": "P4/mmm", "property": "magnetic moments under pressure", "method": {"name": "r²SCAN, from cells of slightly less and more volume with the shape and atoms relaxed, at 0 K", "program": "dft", "known_error": "In our tests of r²SCAN on three strongly magnetic metals, the net moment's fall with pressure was within 12% of the measured one in two of them, but three times too small in YFe₂, and in 29 crystals whose d ln m/d ln V was 1 or more, another meta-GGA found no magnetic order in half, and typically differed by a factor of two in the rest."}, "notes": ["The values leave out spin–orbit coupling.", "The remaining notes are on the crystal's structure and ground state.", "r²SCAN puts the magnetic metals Cr, Fe and Co too low in energy beside many of their compounds, so one that has been made can seem unstable, most of all where that element is among its competing phases.", "r²SCAN can give a metal moments that are too large, or that the real one lacks, and can choose the wrong order."], "caution": "The crystal's structure or ground state is in some doubt; see the notes after the results.", "values": {"log_moment_slope_with_log_volume": 1.08, "hydrostatic_bulk_modulus_GPa": 175}, "structure": {"cell": {"a": 5.569, "c": 7.81}, "sites": [["Cr", "1a", 0, 0, 0], ["Pd", "1b", 0, 0, 0.5], ["Pd", "1d", 0.5, 0.5, 0.5], ["Pd", "2e", 0, 0.5, 0.5], ["Pd", "2f", 0, 0.5, 0], ["Pd", "8r", 0.248, 0.248, 0.2482], ["Sn", "1c", 0.5, 0.5, 0]], "relaxed_in": "r²SCAN", "starting_structure": "a calculated one from the Alexandria database"}, "ground_state": {"method": "r²SCAN", "program": "dft", "energy_above_hull_meV_per_atom": 16, "magnetic_order": "ferromagnetic", "kind_of_order_is_decided_in_this_method": false}, "notes_on_the_results": {"notes": ["With 2% less and more volume (steps of 0.02 in ln V), and the shape and atoms relaxed, in the same magnetic order, the pressure changes by +3.70 and −3.31 GPa, which is a bulk modulus of 175 GPa. Each 1% of volume changes a by 0.35% and c by 0.31%.", "The integral of the spin density's size, which is 0.29 μB per atom, changes by −1.97% when squeezed and by +2.36% when stretched, so d ln m/d ln V is 1.08. The net moment changes by +0.034 and −0.050 μB per formula unit.", "The remaining notes are on the crystal's structure and ground state.", "The magnetic order is undecided, since the lowest states are too close to rank with confidence."]}, "run_times": {"this_property": ["r²SCAN relaxation in a fixed cell, 7 runs (16 atoms, 392 k-points, spin-polarised): from 31 s to 47 s (both of those: 2 steps) on 16 vCPUs, summing to 4.8 min."]}}